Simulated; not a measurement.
{"formula": "Na2MgIn", "space_group": "F-43m", "property": "relaxed structure and formation energy", "method": {"name": "r²SCAN", "program": "dft", "known_error": "On alloys and other crystals with few anions or none in our tests, it missed measured formation enthalpies by 0.05 eV per atom and volumes by 1.5% on average. Its competing phases and elements may have used any of our builds. Put on one zero, their energies agreed within 0.13 meV per atom in nine of ten, but about one magnetic run in fifty ended in another state."}, "notes": ["A learned potential took the relaxation's first steps, and DFT finished it. No distortion of lower symmetry was looked for, except any that an order of spins or orbitals brings, so the crystal may be unstable against one.", "The hull is built from a list of measured and predicted phases of these elements, in the same method. Most of those were relaxed by a learned potential and then loosely by DFT, which in a few left the potential's cell as it was.", "The states at the Fermi level are averaged over about 0.1 eV.", "A label such as Na1 counts that element's sites, in the structure's order.", "The formation energy is relative to bcc Na, hcp Mg and tetragonal In."], "values": {"formation_energy_eV_per_atom": -0.124, "energy_above_hull_meV_per_atom": 12, "cohesive_energy_eV_per_atom": 1.69, "band_gap_eV": 0.0, "states_at_fermi_level_per_eV_per_atom": 0.4, "unenhanced_sommerfeld_coefficient_mJ_per_K2_per_mol_of_atoms": 0.94, "density_g_per_cm3": 3.03, "volume_Å3_per_atom": 25.32, "magnetic_order": "none", "dimensions_of_bonding": 3, "is_polar": false, "nearest_neighbours_Å": {"Na–In": 3.2, "Na–Mg": 3.2}, "neighbours": {"Na1": "4 In at 3.20 Å, 4 Na at 3.20 Å and 6 Mg at 3.70 Å", "Na2": "4 Mg at 3.20 Å, 4 Na at 3.20 Å and 6 In at 3.70 Å", "Mg": "10 Na (4 at 3.20 and 6 at 3.70 Å) and 4 In at 3.20 Å", "In": "10 Na (4 at 3.20 and 6 at 3.70 Å) and 4 Mg at 3.20 Å"}, "lowest_mixture_of_other_formulas": [{"formula": "Na3MgIn2", "space_group": "Fd-3m", "share_of_atoms": 0.75, "formation_energy_eV_per_atom": -0.181, "structure_is_by_analogy": true}, {"formula": "Mg", "share_of_atoms": 0.125}, {"formula": "Na", "share_of_atoms": 0.125}], "energy_above_that_mixture_meV_per_atom": 12}, "structure": {"cell": {"a": 7.399}, "sites": [["Na", "4a", 0, 0, 0], ["Na", "4c", 0.25, 0.25, 0.25], ["Mg", "4b", 0.5, 0.5, 0.5], ["In", "4d", 0.75, 0.75, 0.75]], "relaxed_in": "r²SCAN", "before_relaxation": {"source": "a calculated one from the Alexandria database", "space_group": "F-43m", "cell": {"a": 7.465}, "sites": [["Na", "4a", 0, 0, 0], ["Na", "4c", 0.25, 0.25, 0.25], ["Mg", "4b", 0.5, 0.5, 0.5], ["In", "4d", 0.75, 0.75, 0.75]]}}, "notes_on_the_results": {"notes": ["Learned potentials relaxed some other structures of this formula and put them higher, and DFT didn't calculate them. The nearest is in space group Fm-3m, and is estimated to lie about 130 meV per atom higher.", "The relaxed crystal is itself among the listed phases, one from Alexandria.", "No lower state came from starting with parallel or opposed spins."]}, "run_times": {"relaxation_and_ground_state": ["The learned potential PET-MAD, first guess at the structure, which DFT may not use (4 atoms): 11 s on 4 vCPUs (AMD EPYC).", "r²SCAN single point, 8 runs: from 6 s (4 atoms, 7×7×7 k-mesh, light settings) to 22 s (8 atoms, 256 k-points, spin-polarised, light settings) on 4 vCPUs (Intel Xeon), summing to 88 s.", "r²SCAN relaxation, 2 runs (4 atoms, 4 steps): 10 s (7×7×7 k-mesh) and 22 s (13×13×13 k-mesh) on 4 vCPUs (Intel Xeon).", "r²SCAN single point with band energies (4 atoms, 432 k-points, bands at 83 k-points): 10 s on 4 vCPUs (Intel Xeon).", "Together these used 9.4 vCPU-minutes."]}}